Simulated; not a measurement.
{"formula": "LaCoAl", "space_group": "P2_1/c", "property": "magnetic ground state among collinear orders", "method": {"name": "r²SCAN", "program": "dft", "known_error": "On metals of V to Ni other than oxides and halides in our tests, it told rightly whether a magnet has a net moment or is an antiferromagnet in 82 of 96, made strong magnets' net moments 14% too large on average, and gave moments to 13 of 22 that have no magnetic order. Its competing phases and elements may have used any of our builds. Put on one zero, their energies agreed within 0.13 meV per atom in nine of ten, but about one magnetic run in fifty ended in another state."}, "notes": ["r²SCAN puts the magnetic metals Cr, Fe and Co too low in energy beside many of their compounds, so one that has been made can seem unstable, most of all where that element is among its competing phases."], "caution": "Some of these results are doubtful; see the notes after them.", "values": {"magnetic_order": "none", "kind_of_order_is_decided_in_this_method": true, "net_moment_μB_per_formula_unit": 0.0}, "structure": {"cell": {"a": 6.116, "b": 6.1, "c": 8.735, "beta": 129.16}, "sites": [["La", "4e", 0.1727, 0.1392, 0.3937], ["Co", "4e", 0.3411, 0.6384, 0.3452], ["Al", "4e", 0.3531, 0.6371, 0.6283]], "relaxed_in": "r²SCAN", "starting_structure": "a calculated one from the Alexandria database"}, "ground_state": {"method": "r²SCAN", "program": "dft", "energy_above_hull_meV_per_atom": 64}, "notes_on_the_results": {"notes": ["Another structure of this formula, one built by analogy with a form of CeCoAl, in space group C2/m, lies 11 meV per atom below the crystal.", "No lower state came from starting with parallel or opposed spins."]}}